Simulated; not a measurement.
{"formula": "AcGaSe3", "space_group": "C2/m", "property": "effective masses", "method": {"name": "r²SCAN+rVV10 without spin–orbit coupling or phonons, as the bare bands' conductivity masses, averaged over each edge's carriers at 300 K", "program": "Our DFT code and BoltzTraP2 26.3.1", "known_error": "In our tests against HSE06 with spin–orbit coupling, r²SCAN's mean masses were 8% off for the electrons of 12 semiconductors and 13% off for the holes of nine, which were mostly too light."}, "notes": ["A carrier's mass is the harmonic mean over directions.", "The distance to the next band is the least at one k-point, among the states within 0.1 eV of the edge.", "Spin–orbit coupling on its heavy atoms can change the masses markedly.", "Coordinates of k are in the reciprocal axes of the conventional cell.", "The remaining notes are on the crystal's structure and ground state.", "The gap in r²SCAN+rVV10 is typically 20 to 30% too narrow, by our tests.", "With spin–orbit coupling a gap in r²SCAN+rVV10 is usually too narrow, so it needn't be nearer the real one than the gap without."], "caution": "Some of these results are doubtful; see the notes after them.", "structure": {"cell": {"a": 12.687, "b": 9.382, "c": 4.67, "beta": 90.74}, "sites": [["Ga", "4g", 0, 0.1796, 0], ["Ac", "4i", 0.275, 0, 0.2432], ["Se", "4i", 0.1021, 0, 0.7467], ["Se", "8j", 0.1361, 0.2999, 0.253]], "relaxed_in": "r²SCAN+rVV10", "starting_structure": "a calculated one from the Alexandria database"}, "values": {"electron_mass_mₑ": 0.57, "electron_masses_by_direction_mₑ": {"at 14° from [10−1]": 0.51, "along b": 0.52, "at 35° from the normal to the ab plane": 0.72}, "electron_density_of_states_mass_mₑ": 0.74, "effective_density_of_conduction_states_at_300_K_per_cm3": 1.6e+19, "conduction_bottom_at": "Γ", "distance_to_the_next_conduction_band_eV": 0.17, "hole_mass_mₑ": 0.81, "hole_masses_by_direction_mₑ": {"along b": 0.55, "at 21° from the normal to the ab plane": 0.93, "along [10−1]": 1.3}, "hole_density_of_states_mass_mₑ": 0.86, "effective_density_of_valence_states_at_300_K_per_cm3": 2e+19, "valence_top_at": "zone-boundary point k = (1, 0, 0)", "distance_to_the_next_valence_band_eV": 0.03}, "ground_state": {"method": "r²SCAN+rVV10", "program": "our DFT code", "energy_above_hull_meV_per_atom": 30, "magnetic_order": "none"}, "repeats": [{"of": "a calculation of effective masses", "report": ["Carrier masses, on the structure that our DFT code relaxed, by BoltzTraP2 on VASP's bands in r²SCAN+rVV10 without spin–orbit coupling, whose gap is 1.83 eV. They are averaged over the carriers in all of a band edge's valleys at 300 K, with one relaxation time. Below, k is in the reciprocal axes of the conventional cell.", "Electrons, whose edge lies at Γ: 0.51 mₑ at 10° from [10−1], 0.53 along b and 0.70 at 30° from the normal to the ab plane, with a harmonic mean of 0.57. Their density-of-states mass, with all bands and valleys, is 0.75 mₑ. At the edge's own wavevector, the next band lies 0.21 eV higher. Among the states within 0.1 eV of the edge, that vertical distance falls to about 0.16 eV.", "Holes, whose edge lies at the zone-boundary point k = (1, 0, 0): 0.55 mₑ along b, 0.93 at 22° from the normal to the ab plane and 1.25 at 2° from [10−1], with a harmonic mean of 0.81. Their density-of-states mass, with all bands and valleys, is 0.85 mₑ. At the edge's own wavevector, the next band lies 0.78 eV lower. Among the states within 0.1 eV of the edge, that vertical distance falls to about 0.03 eV.", "Each run chooses its own uniform k-mesh, which here has 189 points, so part of any difference from another run may be the mesh's."], "run_times": {"this_calculation": ["BoltzTraP2, band interpolation and Boltzmann transport (10 atoms, 6 bands, 809 irreducible k-points): 35 s on 4 vCPUs (AMD EPYC)."]}}], "notes_on_the_results": {"notes": ["With spin–orbit coupling the valence top is at Γ, so the holes' masses may differ from these."]}, "run_times": {"this_property": ["Our DFT code, r²SCAN+rVV10 single point with band energies, 6 runs (10 atoms, 32 k-points): from 13 s (bands at 56 k-points) to 64 s (bands at 320 k-points) on 16 vCPUs, summing to 3.5 min.", "Our DFT code, r²SCAN+rVV10 single point with band energies (10 atoms, 32 k-points, bands at 1 k-point): 12 s on 4 vCPUs (AMD EPYC).", "BoltzTraP2, band interpolation and Boltzmann transport (10 atoms, 6 bands, 805 irreducible k-points): 42 s on 4 vCPUs (AMD EPYC).", "Together these used 60 vCPU-minutes."]}}